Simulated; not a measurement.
{"fragment": "Al(CH3)Cl", "formula": "AlCH3Cl", "face": "Al₃Ti(110)", "about": "Part of a network of reactions for the thermal atomic layer deposition of Al3Ti on itself. The slab was cut from the crystal at rev-vdW-DF2's lattice (a = 3.833, c = 8.610 Å), and is 8.1 Å thick, with its lowest 57% of atoms held and Al outermost. In rev-vdW-DF2 it had the lowest surface energy of 23 endings of 9 low-index faces that aren't polar, each in its smallest cell, at chemical potentials midway between those of the film's equilibria with its two neighbouring solids. In rev-vdW-DF2's tests of this slab with Cl, CO and an adatom, a finer k-mesh than the energies' moved an energy of adsorption by up to 0.03 eV (1.9%), a wider cell (where the site was the same) by 0.007 eV (0.5%), and more held layers by 0.07 eV (4.5%), where the percentages are of those energies' mean size.", "method": "Plane-wave PAW DFT. rev-vdW-DF2 made the structures and vibrations, from starts that learned potentials proposed, and r²SCAN+rVV10, optB88-vdW and RPBE are single points on those structures. optB88-vdW is close kin to rev-vdW-DF2, so their agreement shows little, and RPBE has no dispersion, so it binds large fragments too weakly. A star marks what is adsorbed. Each fragment is alone in its cell on a clean face, where a film that grows is crowded and rough. Energies are electronic, with no zero-point energy unless they say so. The slab is Al66Ti18, with its lowest 48 atoms held, in a cell of 1.40 nm² by 25 Å, with a dipole correction. Its k-mesh is 2×2 shifted for structures and 3×3 shifted for energies, which are extrapolated from a Gaussian smearing of 0.2 eV. Each energy had a search for lower electronic states. rev-vdW-DF2's also tested for a magnet, and the other methods have spin only where it found one. Free molecules and solids were relaxed in rev-vdW-DF2 too, in cells and meshes of their own, and each method has one cutoff for them and the slab. Atoms count as bonded within 1.22 times the sum of their covalent radii plus 0.1 Å, and hollows of different stacking aren't told apart. Wavenumbers are with the slab held still, so by the reduced mass the stretch of a bond to one of its atoms is too low, by up to about half where that atom is much the lighter.", "search": "The learned potential PET-MAD relaxed 112 starts, which were made by docking it at random sites. It then tried 64 changes to the lowest. Another learned potential relaxed 144 more starts. DFT relaxed 4 of the proposed structures.", "known_errors": ["Against 9 binding energies of H, O and small molecules on Ru, Rh and Ir, derived from measurements, the mean absolute error was 0.33 eV (29% of the mean size) in rev-vdW-DF2, 0.49 (43%) in r²SCAN+rVV10, 0.33 (29%) in optB88-vdW and 0.29 (25%) in RPBE. In rev-vdW-DF2, all of them were too strong. RPBE's error is mostly that of NH₃ and two alkanes, which it binds too weakly or not at all. In rev-vdW-DF2, 7 differences between them of over 0.2 eV (0.61 on average) were 25% off, and 100% had the right sign. So rev-vdW-DF2 missed our pass mark (0.2 eV and 25%, with differences under 50% off and 85% right in sign). Trends between faces are barely tested. No measured case had a halogen, a precursor or a large ligand, or was on Mo or a compound.", "In all 26 whole reactions that were checked against tabulated enthalpies (of metal halides, carbonyls and RuO₄), all four methods put the way from the gaseous precursor to the film too far uphill, by a mean 1.6 to 1.9 eV a molecule (47% to 57% of the mean size). Their spread doesn't show this error, and how it's shared among the steps is unknown.", "A random 75 early fragments were searched again, about three times as hard and from another seed. In rev-vdW-DF2 that found a state over 0.1 eV lower (3% of a mean formation energy) in 6 of them, by at most 0.8 eV. The larger ones among them had had about 50 to 65 starts on PET-MAD, where later ones have 112."], "first_starts_that_became_something_else_on_PET-MAD": {"Al(CH3)* + Cl*": 5, "AlCl* + CH3*": 1}, "formation_energy_eV": {"reaction": "Al(solid) + CH4(g) + HCl(g) → Al(CH3)Cl* + H2(g)", "rev-vdW-DF2": -1.67, "r²SCAN+rVV10": -1.72, "optB88-vdW": -1.81, "RPBE": -1.08, "range": "0.73 eV, 46% of their mean size (0.14 eV without RPBE)", "signs": "agree"}, "in_rev-vdW-DF2": {"bonded": "Al to 4 Al and 1 Ti; Cl to 1 Al", "bonds_to_the_slab_Å": {"Al1–Ti(s)": [2.68], "Al1–Al(s)": [2.84, 2.94, 2.98, 3.05], "Cl6–Al(s)": [2.38]}, "own_bonds_Å": {"Al1–C2": 1.97, "C2–H3": 1.1, "C2–H4": 1.1, "C2–H5": 1.1, "Al1–Cl6": 2.4}, "bader_charge_e": -0.55, "bader_charges_e": {"Al1": 1.05, "C2": -0.72, "H3": 0.0, "H4": 0.01, "H5": -0.01, "Cl6": -0.88}, "work_function_eV": {"clean": 4.3, "with_it": 4.42}, "d_band_centre_of_the_bonded_atoms_when_clean_eV": 1.23, "largest_move_of_a_slab_atom_Å": 0.12, "structure_Å": "Al1 0.00 0.00 1.42; C2 0.94 -0.56 3.06; H3 0.28 -1.19 3.68; H4 1.21 0.32 3.66; H5 1.86 -1.13 2.85; Cl6 -1.56 1.53 2.41; Ti(s) -0.17 -0.07 -1.26; Al(s) 1.22 2.10 -0.05; Al(s) -1.54 -2.22 0.00; Al(s) -1.60 2.10 0.10; Al(s) 1.22 -2.28 -0.06"}, "run_times": ["a search for a fragment's poses with the learned potential PET-MAD (90 atoms): 737 s on 16 vCPUs (Intel Xeon).", "relaxations with a learned potential, and not DFT (90 atoms): 16 s on one shared H100.", "rev-vdW-DF2 relaxation of a slab, 5 runs (84 to 90 atoms): 22 to 371 s each on 16 vCPUs (AMD EPYC, Intel Xeon).", "rev-vdW-DF2 single point on a slab, with a search for lower electronic states, 3 runs (84 to 90 atoms): 16 to 432 s each on 16 vCPUs (AMD EPYC, Intel Xeon).", "r²SCAN+rVV10 single point on a slab, with a search for lower electronic states, 2 runs (84 to 90 atoms): 87 to 117 s each on 16 vCPUs (AMD EPYC).", "optB88-vdW single point on a slab, with a search for lower electronic states, 2 runs (84 to 90 atoms): 23 to 38 s each on 16 vCPUs (AMD EPYC).", "RPBE single point on a slab, with a search for lower electronic states, 2 runs (84 to 90 atoms): 21 to 27 s each on 16 vCPUs (AMD EPYC).", "rev-vdW-DF2 force constants of an adsorbate by finite differences in the DFT code (90 atoms): 400 s on 16 vCPUs (AMD EPYC)."]}